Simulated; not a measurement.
{"formula": "HfPd6Te", "space_group": "P4/mmm", "property": "relaxed structure and formation energy", "method": {"name": "r²SCAN", "program": "dft", "known_error": "On alloys and other crystals with few anions or none in our tests, it missed measured formation enthalpies by 0.05 eV per atom and volumes by 1.5% on average. Its competing phases and elements may have used any of our builds. Put on one zero, their energies agreed within 0.13 meV per atom in nine of ten, but about one magnetic run in fifty ended in another state."}, "notes": ["A learned potential took the relaxation's first steps, and DFT finished it. No distortion of lower symmetry was looked for, except any that an order of spins or orbitals brings, so the crystal may be unstable against one.", "The values with spin–orbit coupling rest on a further run, with no atom moved. All the others leave it out.", "The hull is built from a list of measured and predicted phases of these elements, in the same method. Most of those were relaxed by a learned potential and then loosely by DFT, which in a few left the potential's cell as it was.", "In our tests the cohesive energies of 22 transition metals missed by 0.4 eV per atom on average, and a compound carries its elements' errors in proportion.", "The states at the Fermi level are averaged over about 0.1 eV.", "A label such as Pd1 counts that element's sites, in the structure's order.", "The formation energy is relative to hcp Hf, fcc Pd (ferromagnetic in r²SCAN, unlike the real metal; the moments lower that metal by about 10 meV per Pd atom) and trigonal Te.", "Our list of phases has no other structure of this formula, so none was compared."], "structure": {"cell": {"a": 4.007, "c": 8.14}, "sites": [["Hf", "1a", 0, 0, 0], ["Pd", "1c", 0.5, 0.5, 0], ["Pd", "1d", 0.5, 0.5, 0.5], ["Pd", "4i", 0, 0.5, 0.2374], ["Te", "1b", 0, 0, 0.5]], "relaxed_in": "r²SCAN", "before_relaxation": {"source": "a calculated one from the Alexandria database", "space_group": "P4/mmm", "cell": {"a": 4.043, "c": 8.167}, "sites": [["Hf", "1a", 0, 0, 0], ["Pd", "1c", 0.5, 0.5, 0], ["Pd", "1d", 0.5, 0.5, 0.5], ["Pd", "4i", 0, 0.5, 0.2382], ["Te", "1b", 0, 0, 0.5]]}}, "values": {"formation_energy_eV_per_atom": -0.538, "energy_above_hull_meV_per_atom": 57, "cohesive_energy_eV_per_atom": 4.69, "band_gap_eV": 0.0, "states_at_fermi_level_per_eV_per_atom": 0.54, "unenhanced_sommerfeld_coefficient_mJ_per_K2_per_mol_of_atoms": 1.28, "density_g_per_cm3": 12.0, "volume_Å3_per_atom": 16.33, "magnetic_order": "none", "formation_energy_with_spin_orbit_eV_per_atom": -0.534, "band_gap_with_spin_orbit_eV": 0.0, "states_at_fermi_level_with_spin_orbit_per_eV_per_atom": 0.54, "dimensions_of_bonding": 3, "is_polar": false, "nearest_neighbours_Å": {"Hf–Pd": 2.78, "Pd–Pd": 2.78, "Pd–Te": 2.83}, "neighbours": {"Hf": "12 Pd (8 at 2.78 and 4 at 2.83 Å) [cuboctahedron]", "Pd1": "8 Pd at 2.78 Å and 4 Hf at 2.83 Å [cuboctahedron]", "Pd2": "4 Te at 2.83 Å and 8 Pd at 2.93 Å", "Pd3": "2 Hf at 2.78 Å, 8 Pd (2 at 2.78, 4 at 2.83 and 2 at 2.93 Å) and 2 Te at 2.93 Å", "Te": "12 Pd (4 at 2.83 and 8 at 2.93 Å) [TePd₁₂ cuboctahedron]"}, "lowest_mixture_of_other_formulas": [{"formula": "HfPd5", "space_group": "Cmmm", "share_of_atoms": 0.562, "formation_energy_eV_per_atom": -0.64, "structure_is_from": "the Materials Project"}, {"formula": "Pd3Te2", "space_group": "R32", "share_of_atoms": 0.312, "formation_energy_eV_per_atom": -0.398, "structure_is_from": "OQMD"}, {"formula": "HfPd3", "space_group": "P6_3/mmc", "share_of_atoms": 0.125, "formation_energy_eV_per_atom": -0.881, "structure_is_from": "the Materials Project"}], "energy_above_that_mixture_meV_per_atom": 57}, "notes_on_the_results": {"notes": ["Through its 4 Te, Pd2 shares edges with 12 Pd, and corners with 20 Pd (Pd–Te–Pd 119 to 180°). Through its 2 Te, Pd3 shares edges with 3 Pd, and corners with 16 Pd (Pd–Te–Pd 58 to 180°). That count leaves out Hf.", "No lower state came from starting with parallel or opposed spins."]}, "run_times": {"relaxation_and_ground_state": ["The learned potential PET-MAD, first guess at the structure, which DFT may not use (8 atoms): 12 s on 4 vCPUs (Intel Xeon).", "r²SCAN single point, 10 runs: from 9 s (8 atoms, 300 k-points, light settings) to 23 s (16 atoms, 150 k-points, spin-polarised, light settings) on 4 vCPUs (AMD EPYC), summing to 2.5 min.", "r²SCAN single point, 2 runs (16 atoms, spin-polarised, light settings): 13 s (150 k-points) and 15 s (196 k-points) on 16 vCPUs (AMD EPYC).", "r²SCAN relaxation (8 atoms, 294 k-points, 6 steps): 23 s on 4 vCPUs (AMD EPYC).", "r²SCAN single point with band energies (8 atoms, 384 k-points, bands at 160 k-points): 29 s on 4 vCPUs (AMD EPYC).", "r²SCAN single point with density of states (8 atoms, 144 k-points, 1,152-point k-mesh for the density of states): 18 s on 4 vCPUs (AMD EPYC).", "r²SCAN+SOC single point with density of states (8 atoms, 144 k-points, 1,152-point k-mesh for the density of states): 21 s on 16 vCPUs (AMD EPYC).", "Together these used 28 vCPU-minutes."]}}